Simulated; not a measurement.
{"formula": "AgMgAlF6", "space_group": "P-31c", "property": "elastic stiffness", "method": {"name": "r²SCAN, from the stresses under strains of about 1% with the atoms relaxed, at 0 K", "program": "dft", "known_error": "In our tests of r²SCAN on semiconductors and insulators without moments, the bulk modulus was typically 6% from the measured one (167 crystals), and the shear modulus 4%, mostly too high (57)."}, "notes": ["The constants are the independent ones, in Voigt's notation, with x along a and y in the plane of a and b.", "The first three moduli are a polycrystal's, as Hill's means of Reuss's and Voigt's bounds, and they give the sound speeds and the Debye temperature. The hydrostatic bulk modulus is a single crystal's, in the limit of zero pressure. The minimum conductivity is Cahill's estimate of what vibrations alone would carry in the same solid fully disordered, at high temperature, and isn't the crystal's.", "An elastically stable crystal can still have unstable vibrations.", "The remaining notes are on the crystal's structure and ground state.", "r²SCAN puts Cu's and Ag's filled d levels too high, so such a compound's gap is typically 1 to 2 eV too narrow, and can close."], "structure": {"cell": {"a": 5.102, "c": 10.316}, "sites": [["Ag", "2b", 0, 0, 0], ["Mg", "2c", "1/3", "2/3", 0.25], ["Al", "2d", "2/3", "1/3", 0.25], ["F", "12i", 0.0253, 0.3874, 0.6517]], "relaxed_in": "r²SCAN", "starting_structure": "a calculated one from the Alexandria database"}, "values": {"bulk_modulus_GPa": 60.2, "shear_modulus_GPa": 20.8, "young_modulus_GPa": 55.9, "poisson_ratio": 0.35, "elastically_stable": true, "elastic_constants_GPa": {"C11": 125, "C12": 65.5, "C13": 41.1, "C33": 57.3, "C44": 15.7, "C15": 6.4}, "density_g_per_cm3": 3.9, "hydrostatic_bulk_modulus_GPa": 53.6, "bulk_modulus_bounds_GPa": [53.6, 66.9], "shear_modulus_bounds_GPa": [18.7, 22.8], "universal_anisotropy_index": 1.3, "bulk_over_shear_modulus": 2.9, "young_moduli_along_x_y_z_GPa": [76.4, 76.4, 39.5], "linear_compressibilities_along_x_y_z_per_TPa": [2.16, 2.16, 14.4], "longitudinal_sound_speed_km_per_s": 4.75, "transverse_sound_speed_km_per_s": 2.31, "mean_sound_speed_km_per_s": 2.59, "debye_temperature_K": 329, "minimum_lattice_thermal_conductivity_W_per_m_K": 0.95}, "ground_state": {"method": "r²SCAN", "program": "dft", "energy_above_hull_meV_per_atom": 39, "magnetic_order": "none"}, "run_times": {"this_property": ["r²SCAN relaxation in a fixed cell for the elastic constants, 5 runs (18 atoms, 108 k-points): from 6 s (1 step) to 32 s (4 steps) on 16 vCPUs (AMD EPYC), summing to 88 s."]}}